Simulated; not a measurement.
{"formula": "LuGaO3", "space_group": "P6_3/mmc", "property": "Seebeck coefficient against doping and temperature", "of": {"carriers": "holes"}, "method": {"name": "Boltzmann equation at a constant relaxation time, on HSE06's bands with spin–orbit coupling, as our own script fitted them to its levels and r²SCAN's", "program": "The DFT code and BoltzTraP2 26.3.1", "known_error": "In our only tests with gaps over 1 eV in r²SCAN, on three oxides and TiCoSb, whose gaps reach 2.2 eV, it fell short of all 14 measured coefficients, typically by a third."}, "notes": ["BoltzTraP2 interpolated the bands from 86 k-points that symmetry leaves distinct, and misses further points near the edges by about 3 meV.", "Each mass is that of one parabolic band with as many holes and the same conductivity or Seebeck coefficient.", "The values without an axis are for grains of all orientations side by side.", "While one sign of carrier conducts, the coefficient depends on how the relaxation time changes with energy, and not on its length. The second set of values has scattering in proportion to the density of states, which in doped crystals missed measurements by more, nearly always falling short, and sometimes had the wrong sign.", "Doping only moves the Fermi level in the static crystal's bands, which is crude at 10²¹ per cm³. Phonon drag and polarons are left out, and whether the crystal can be so doped or so heated isn't calculated.", "The remaining notes are on the crystal's structure and ground state.", "Another structure of this formula, one from the Materials Project in space group P6_3cm, lies 23 meV per atom below the crystal.", "The gap in r²SCAN is typically 20 to 30% too narrow, by our tests."], "caution": "Some of these results are doubtful; see the notes after them.", "values": {"net_doping_per_cm3": [1e+18, 1e+19, 1e+20, 1e+21], "seebeck_coefficient_microvolt_per_K": {"300 K": [574, 378, 193, 65], "600 K": [688, 490, 298, 142], "900 K": [773, 575, 380, 206]}, "seebeck_coefficient_with_scattering_by_density_of_states_microvolt_per_K": {"300 K": [510, 314, 137, 22], "600 K": [610, 412, 219, 54], "900 K": [676, 478, 282, 101]}, "seebeck_coefficient_by_axis_microvolt_per_K": {"a": {"300 K": [578, 381, 194, 64], "600 K": [685, 487, 293, 133], "900 K": [764, 566, 370, 194]}, "c": {"300 K": [569, 373, 191, 65], "600 K": [693, 496, 304, 154], "900 K": [786, 588, 393, 221]}}, "conductivity_over_relaxation_time_1e18_per_ohm_m_s": {"300 K": [0.022, 0.22, 2.2, 19], "600 K": [0.019, 0.19, 1.8, 15], "900 K": [0.014, 0.14, 1.4, 12]}, "conductivity_over_relaxation_time_by_axis_1e18_per_ohm_m_s": {"a": {"300 K": [0.02, 0.2, 2.0, 16], "600 K": [0.017, 0.17, 1.6, 13], "900 K": [0.012, 0.12, 1.2, 10]}, "c": {"300 K": [0.027, 0.27, 2.6, 23], "600 K": [0.023, 0.23, 2.2, 19], "900 K": [0.018, 0.18, 1.7, 16]}}, "fermi_level_below_the_valence_band_top_eV": {"300 K": [-0.11, -0.05, 0.02, 0.16], "600 K": [-0.28, -0.16, -0.03, 0.13], "900 K": [-0.49, -0.31, -0.13, 0.07]}, "conductivity_mass_in_electron_masses": {"300 K": [1.3, 1.3, 1.3, 1.5], "600 K": [1.5, 1.5, 1.5, 1.9], "900 K": [2.0, 2.0, 2.1, 2.4]}, "seebeck_mass_in_electron_masses": {"300 K": [1.9, 1.9, 1.9, 2.2], "600 K": [2.3, 2.3, 2.3, 2.8], "900 K": [2.9, 2.9, 3.0, 3.4]}, "highest_power_factor_over_relaxation_time_1e10_W_per_m_K2_s": {"300 K": 9.3, "600 K": 31, "900 K": 50}, "doping_at_that_power_factor_per_cm3": {"300 K": 4e+20, "600 K": 1e+21, "900 K": 1e+21}, "seebeck_coefficient_at_that_power_factor_microvolt_per_K": {"300 K": 104, "600 K": 142, "900 K": 206}, "gap_of_these_bands_eV": 4.23}, "structure": {"cell": {"a": 3.432, "c": 11.675}, "sites": [["Lu", "2a", 0, 0, 0], ["Ga", "2c", "1/3", "2/3", 0.25], ["O", "2b", 0, 0, 0.25], ["O", "4f", "1/3", "2/3", 0.087]], "relaxed_in": "r²SCAN", "starting_structure": "a calculated one from the Alexandria database"}, "ground_state": {"method": "r²SCAN", "program": "dft", "energy_above_hull_meV_per_atom": 36, "magnetic_order": "none"}, "notes_on_the_results": {"notes": ["The bands are r²SCAN's, corrected by a fit to HSE06's own levels at 52 k-points. Near the edges the fit misses a point that is left out of it by about 19 meV, on average.", "The bands have a gap of 4.23 eV, against a gap of 2.95 eV in r²SCAN with spin–orbit coupling.", "Within 0.3 eV of their top, the valence bands have maxima at K (2 valleys). Valleys with a barrier of under 15 meV between them count as one.", "The highest power factor is sought among the dopings of 10¹⁷ to 10²¹ per cm³ that give the coefficient the carriers' own sign, and leave the Fermi level within 0.5 eV of the gap. At 600 and 900 K it is still rising at one of those limits."]}, "run_times": {"this_property": ["r²SCAN+SOC single point with band energies, 2 runs (10 atoms, 98 k-points): 12 s (bands at 48 k-points) and 12 s (bands at 61 k-points) on 16 vCPUs (AMD EPYC).", "r²SCAN+SOC single point with band energies, 3 runs (10 atoms, 98 k-points): from 17 s (bands at 3 k-points) to 20 s (bands at 14 k-points) on 4 vCPUs (AMD EPYC), summing to 55 s.", "Gaussian-process model of a hybrid's correction to the bands, 4 runs: 1 to 2 s each on 4 vCPUs (AMD EPYC), summing to 7 s.", "HSE06+SOC single point with band energies, 3 runs (10 atoms, 50 k-points, light settings): from 75 s (bands at 18 k-points) to 81 s (bands at 12 k-points) on 16 vCPUs (AMD EPYC), summing to 3.9 min.", "BoltzTraP2, band interpolation and Boltzmann transport (10 atoms, 8 bands, 86 irreducible k-points): 6 s on 4 vCPUs (AMD EPYC).", "BoltzTraP2, band interpolation and search for valleys (10 atoms, 8 bands, 86 irreducible k-points): 3 s on 4 vCPUs (AMD EPYC).", "Together these used 74 vCPU-minutes."]}}